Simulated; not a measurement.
{"formula": "Bi3(TeO6)(BO3)", "space_group": "P6_3", "property": "an insulator's band gap by Slater's half-occupation idea, a semilocal stand-in for GW", "method": {"name": "the DFT-1/2 method, starting from the crystal as relaxed in r²SCAN", "program": "VASP 6.6.1; Quantum ESPRESSO 7.5 for the free atoms' tabulated potentials", "run_in": "PBEsol-1/2", "in_general": "Ferreira, Marques and Teles's method (2008) adds to PBEsol the change in an atom's potential on losing half an electron, cut off to give the widest gap. It is self-consistent, without spin–orbit coupling. Against Tran and Blaha's measured gaps (2017), ours average 0.3 eV too wide for 32 semiconductors (at worst 1.0), and too narrow for five wide-gap oxides (0.5), seven wide-gap halides (1.0), and copper(I) oxide and halides (0.9). Quantum ESPRESSO's atomic code gives that change in the potential, and VASP the levels. Our own scripts trim the change, add it to the PAW data, choose the shells and radii, and find the band edges.", "caveats": ["Its base functional and its rule for d shells were kept here partly because the alternatives overshot measured gaps further, and this crystal may have been among those compared."]}, "caution": "Some of these results are doubtful; see the notes after them.", "values": {"band_gap_in_PBEsol-1/2_in_eV": 4.24, "excess_of_the_least_direct_gap_over_the_band_gap_in_PBEsol-1/2_in_eV": 0.14}, "structure": {"cell": {"a": 8.798, "c": 5.87}, "sites": [["Bi", "6c", 0.0491, 0.3466, 0], ["B", "2a", 0, 0, 0.1851], ["Te", "2b", "1/3", "2/3", 0.5275], ["O", "6c", 0.079, 0.1799, 0.6798], ["O", "6c", 0.1249, 0.5842, 0.7161], ["O", "6c", 0.2141, 0.7538, 0.3395]], "relaxed_in": "r²SCAN", "starting_structure": "a measured one from the Crystallography Open Database"}, "notes_on_the_results": {"notes": ["Band gap in PBEsol-1/2, by VASP, on the structure that r²SCAN gave: 4.24 eV, indirect, from a point near k = (0, 0, 0.16) to a point near k = (0, 0, 0.43). At their nearest, the two edges' k-points lie 0.29 Å⁻¹ apart. The least direct gap is 4.38 eV, at a point near k = (0, 0, 0.29). Here k is in the reciprocal axes of the conventional cell.", "In plain PBEsol, the valence top's projection on the atoms' orbitals is 75% O p and 20% Bi s. Bi 6s held at least a quarter of the top at a later stage, once another shell had been corrected. Half an electron was taken from each of O 2p and Bi 6s.", "The radii were scanned on a coarser k-mesh, where plain PBEsol gives a gap of 2.80 eV. Each shell was scanned with the other kept shells corrected. With O 2p's potential cut off at 1.15, 1.35 and 1.58 Å, the gap is 4.10, 4.26 and 4.11 eV, against 2.75 without it, so 1.35 Å was taken. With Bi 6s's potential cut off at 1.15, 1.35 and 1.58 Å, the gap is 4.21, 4.26 and 4.21 eV, against 3.94 without it, so 1.34 Å was taken, at the peak of a curve through those.", "With the correction, the projection is 73% O p and 23% Bi s at the valence top, and 43% O p, 30% Te s and 16% Bi p at the conduction bottom. Both edges have much O p in them. The correction lowers all of a shell's orbitals alike, so the method is unreliable for such a gap.", "Band gap in r²SCAN itself, by our DFT code in the ground state: 3.33 eV, indirect, from a point near k = (0, 0, 0.16) to Γ."], "on_the_method": {"caveats": ["With the correction, the projection is 73% O p and 23% Bi s at the valence top, and 43% O p, 30% Te s and 16% Bi p at the conduction bottom. Both edges have much O p in them. The correction lowers all of a shell's orbitals alike, so the method is unreliable for such a gap."]}}, "run_times": {"this_calculation": ["VASP, PBEsol-1/2 ground state and band-edge search, with the coarser runs that choose the correction (28 atoms, 36 k-points): 22 min on 16 vCPUs (AMD EPYC)."]}}